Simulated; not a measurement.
{"formula": "RbBS3", "space_group": "P2_1/c", "property": "point defect", "of": {"defect": "interstitial H"}, "method": {"name": "DD-RSH-CAM supercell at one k-point, with the atoms held where r²SCAN left them after a search in PBEsol, and corrected for its size", "program": "VASP 6.6.1, with our DFT code for the band gap and the permittivities, and pydefect 0.10.1 for the correction"}, "notes": ["Charges from +1 to −1 were calculated, in a supercell of 60 atoms whose images lie 10.3 Å apart. There, at one mean-value k-point, away from Γ, VASP relaxed eleven defect structures with PBEsol, and then, with r²SCAN, the best at each charge that the defect held. A relaxation stops, often at its first step in the second functional, once it is predicted to gain under 4 meV more in the first or 8 meV in the second, and that gain is counted. One that runs out of steps may have up to 50 meV left. The size correction (after Kumagai and Oba) uses a static permittivity of 5.9 to 9.0 by axis.", "VASP then ran DD-RSH-CAM on four of the defect's structures and on the perfect cell, with the atoms held. Those are the states that were stable in r²SCAN or might become so, and the hybrid hasn't tested any other charge. The valence-band top is the perfect cell's highest level, moved by r²SCAN's step from its k-point to the true top, and the gap of 4.7 eV is DD-RSH-CAM's by our DFT code. DD-RSH-CAM's share of exact exchange falls from 100% at short range to 27% at long range, which is the inverse of the crystal's electronic permittivity, and is half way between at 0.4 Å.", "Only its likeliest places were calculated, so a lower one may have been missed. Only the nearest neighbours are listed, so longer bonds may be left out.", "The remaining notes are on the crystal's structure and ground state.", "The gap in r²SCAN is typically 20 to 30% too narrow, by our tests."], "caution": "Some of these results are doubtful; see the notes after them.", "values": {"host_band_gap_eV": 4.67, "stable_charges": [1, -1], "transition_levels": [{"charges": "+1/-1", "above_valence_band_eV": 1.97, "below_conduction_band_eV": 2.7}]}, "structure": {"cell": {"a": 7.128, "b": 11.925, "c": 5.83, "beta": 105.04}, "sites": [["Rb", "4e", 0.2412, 0.0802, 0.2976], ["B", "4e", 0.2084, 0.7317, 0.1839], ["S", "4e", 0.0557, 0.6962, 0.8731], ["S", "4e", 0.31, 0.5972, 0.348], ["S", "4e", 0.4337, 0.6772, 0.6689]], "relaxed_in": "r²SCAN", "starting_structure": "a measured one from the Crystallography Open Database"}, "ground_state": {"method": "r²SCAN", "program": "our DFT code", "energy_above_hull_meV_per_atom": 0, "magnetic_order": "none"}, "notes_on_the_results": {"notes": ["As the Fermi level rises through the gap, the defect's charge goes from +1 to −1. (+1/−1) lies 1.97 eV above the valence-band top and 2.70 eV below the conduction-band bottom. It takes more than one electron at once (negative U), and there the charge 0 lies 0.12 eV higher.", "Counting from the valence-band top, the study from r²SCAN's energies, in HSE06's gap of 3.5 eV, has (+1/0) unsettled at 0.82 eV; (0/−1) at 1.58 eV. That puts (0/−1) 1.89 eV below HSE06's conduction-band bottom. That study's energy at a charge of 0 isn't plain r²SCAN's, whose self-interaction tends to spread a carrier. The trapped hole's energy is taken from its orbital, as calculated in the same structure without that carrier.", "At a charge of +1, it has 1 S at 1.36 Å. At a charge of −1, it has 1 S at 1.36 Å.", "With self-interaction taken out, the study in r²SCAN traps a hole 1.58 eV from the valence-band top, at a charge of 0. Methods can differ by half an eV or more on such a carrier, even on one structure."], "on_the_method": {"known_error": "This sort of defect wasn't checked systematically, but donors' levels deeper than 0.1 eV were 0.4 eV from measured ones on average, and anion vacancies' 0.2 eV."}}, "run_times": {"this_property": ["Our DFT code, r²SCAN DFPT permittivity and Born charges with their ground state (20 atoms, 40 k-points, further k-points of its own for the field's response): 20 s on 16 vCPUs (AMD EPYC).", "Our DFT code, RPA@r²SCAN dielectric matrix at one q-point with its ground state (20 atoms, 2 k-points, 1,997 empty bands, 150 eV screening cutoff): 2.2 min on 16 vCPUs (Intel Xeon).", "Our DFT code, DD-RSH-CAM single point (20 atoms, 24 k-points): 58 s on 32 vCPUs (AMD EPYC).", "Our DFT code, DD-RSH-CAM's screened stand-in single point with band energies (20 atoms, 24 k-points, bands at 4 k-points): 93 s on 32 vCPUs (Intel Xeon).", "Our DFT code, r²SCAN single point (20 atoms, 24 k-points): 10 s on 4 vCPUs (Intel Xeon).", "Our DFT code, HSE06 single point with band energies (20 atoms, 24 k-points, bands at 4 k-points): 93 s on 32 vCPUs (AMD EPYC).", "Our DFT code, r²SCAN single point with band energies (20 atoms, 40 k-points, bands at 4 k-points): 23 s on 4 vCPUs (AMD EPYC).", "Our DFT code, r²SCAN DFPT Γ-point phonons, permittivity and Born charges with their ground state (20 atoms, 40 k-points, further k-points of its own for the field's response): 43 s on 16 vCPUs (AMD EPYC).", "pydefect, finite-size charge corrections, 28 runs: 2 to 3 s each on 4 vCPUs, summing to 63 s.", "Its runs, timed or not, include those on the perfect crystal, and the semilocal search for the defect's structures."]}}